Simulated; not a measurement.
{"formula": "VFe2Ni5", "space_group": "Fmm2", "property": "electric field gradients and quadrupole couplings", "method": {"name": "r²SCAN", "program": "our DFT code", "known_error": "In our tests on 74 crystals, none a known magnet or with a U, 83 quadrupole couplings lay typically 10% from the measured ones, but small ones can be far off, and in four salts with nearly degenerate d orbitals Fe's Mössbauer splittings were mostly 1.6 to 3 times too large."}, "notes": ["The gradients are for atoms at rest. Vzz is the tensor's principal value of largest size. A coupling is the size of eQVzz/h, for the isotope's tabulated quadrupole moment Q (Stone, IAEA, INDC(NDS)-0833, 2021). A site's number counts its element's sites in the structure's order.", "The gradients are those of the magnetic state, whose order, uneven filling of the orbitals or slight distortion can give a site a gradient or an asymmetry that the structure's symmetry forbids. Where it makes a site's atoms differ, the largest is given. An NQR line leaves out the hyperfine field of that order, which would split it.", "The remaining notes are on the crystal's structure and ground state.", "r²SCAN puts the magnetic metals Cr, Fe and Co too low in energy beside many of their compounds, so one that has been made can seem unstable, most of all where that element is among its competing phases.", "r²SCAN can give a metal moments that are too large, or that the real one lacks, and can choose the wrong order."], "caution": "Some of these results are doubtful; see the notes after them.", "values": {"sites": {"V": {"Vzz_1e21_V_per_m2": -2.02, "asymmetry": 0.93, "Vzz_axis": "along b", "isotope": "51V", "quadrupole_coupling_size_MHz": 2.54, "highest_NQR_line_MHz": 0.493}, "Fe": {"Vzz_1e21_V_per_m2": 2.59, "asymmetry": 0.83}, "Ni1": {"Vzz_1e21_V_per_m2": 2.57, "asymmetry": 0.78, "isotope": "61Ni", "quadrupole_coupling_size_MHz": 10.1, "highest_NQR_line_MHz": 5.53}, "Ni2": {"Vzz_1e21_V_per_m2": 2.07, "asymmetry": 0.09, "isotope": "61Ni", "quadrupole_coupling_size_MHz": 8.11, "highest_NQR_line_MHz": 4.06}, "Ni3": {"Vzz_1e21_V_per_m2": 1.7, "asymmetry": 0.93, "isotope": "61Ni", "quadrupole_coupling_size_MHz": 6.67, "highest_NQR_line_MHz": 3.79}}}, "structure": {"cell": {"a": 4.987, "b": 8.182, "c": 8.754}, "sites": [["V", "4a", 0, 0, 0], ["Fe", "8c", 0, 0.2447, 0.3358], ["Ni", "4a", 0, 0, 0.5044], ["Ni", "8b", 0.25, 0.25, 0.0861], ["Ni", "8d", 0.2468, 0, 0.7468]], "relaxed_in": "r²SCAN", "starting_structure": "a calculated one from the Alexandria database"}, "ground_state": {"method": "r²SCAN", "program": "our DFT code", "energy_above_hull_meV_per_atom": 88, "magnetic_order": "ferrimagnetic"}, "notes_on_the_results": {"notes": ["By Löwdin's projections, V's d orbitals hold 3.96 electrons, and dxy + dx²−y² − (dxz + dyz)/2 − dz² is −0.11, with z along the axis of Vzz. These counts move charge from anions to cations, so they compare only between sites with like neighbours, and to about 0.03 electron. A positive imbalance makes Vzz more positive, but uneven p orbitals, which aren't counted, often outweigh it.", "The gradient at Ni1, Ni2 and Ni3 is less sure than the known error says. In our repeats of gradients over 0.3 × 10²¹ V/m² that passed our other checks, our DFT code's and VASP's sizes differed by over a quarter at 17 of 48 sites of Ni and 12 of 44 of Ir, against 4% of all others.", "At Fe, Ni1, Ni2 and Ni3, a coarser mesh of k-points may change the gradient by up to a quarter, or by 0.04 × 10²¹ V/m² where it is small.", "Where the asymmetry is near 1, Vzz's sign and axis say little."]}, "run_times": {"this_property": ["Our DFT code, r²SCAN single point with electric field gradients, 2 runs (8 atoms, spin-polarised): 1.9 min (13×13×13 k-mesh) and 6.0 min (17×17×17 k-mesh) on 16 vCPUs.", "Our DFT code, r²SCAN single point (8 atoms, 960 k-points, spin-polarised): 76 s on 16 vCPUs (AMD EPYC).", "Together these used 2.4 vCPU-hours."]}}